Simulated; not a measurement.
{"formula": "Y2Co(SO4)2(TeO3)2", "space_group": "P-1", "property": "lattice thermal conductivity", "of": {"temperature_K": 600}, "method": {"name": "the phonons' Boltzmann equation with three-phonon, four-phonon and isotope scattering but none by spins, and wave-like tunnelling between branches, on forces from r²SCAN+U", "program": "The DFT code, phono3py 4.13 and FourPhonon 1.3, with our own scripts for the force constants", "known_error": "In our tests near 300 K, some in PBEsol, crystals that were too anharmonic for this method or had imaginary modes came out at 0.3 to 4 times the measured value."}, "notes": ["The crystal is taken as perfectly ordered, and any mixing of its elements on one kind of site, as in a solid solution, would usually lower the conductivity, and greatly if their masses differ widely.", "The forces are those of the ferromagnetic state that was calculated, at 0 K. Heat that the spins carry is left out, and so is their scattering of phonons. That scattering would lower the lattice's part, above all where the spins are disordered. In our test at 300 K, MnF₂, MnO and MnTe, and NiO and Fe₂O₃ with a U, came out at 0.7 to 1.4 times their measured conductivities, but Cr₂O₃ at 3.4 times.", "An element's sites are numbered in the order in which the structure lists them.", "Wavevectors q are in the reciprocal axes of the conventional cell.", "The values leave out spin–orbit coupling.", "The remaining notes are on the crystal's structure and ground state.", "A crystal with this formula and space group has been made, but this one began from another, predicted structure, and needn't have the same arrangement of atoms.", "In our tests on oxides, the gap in r²SCAN with a U missed measured ones by 0.5 eV on average, and was about as often too wide as too narrow.", "r²SCAN+U can choose the wrong magnetic order, or give one to a crystal that really has none."], "caution": "Some of these results are doubtful; see the notes after them.", "structure": {"cell": {"a": 5.449, "b": 8.075, "c": 8.086, "alpha": 112.87, "beta": 96.01, "gamma": 107.41}, "sites": [["Y", "2i", 0.3409, 0.473, 0.2648], ["Co", "1a", 0, 0, 0], ["Te", "2i", 0.3719, 0.8515, 0.7365], ["S", "2i", 0.0788, 0.2689, 0.7788], ["O", "2i", 0.0418, 0.9186, 0.2162], ["O", "2i", 0.0547, 0.762, 0.8015], ["O", "2i", 0.1317, 0.6931, 0.3142], ["O", "2i", 0.2075, 0.4272, 0.9678], ["O", "2i", 0.2845, 0.2611, 0.673], ["O", "2i", 0.3697, 0.6089, 0.5737], ["O", "2i", 0.4018, 0.1625, 0.0788]], "relaxed_in": "r²SCAN+U (U = 2.3 eV on Co)", "starting_structure": "a calculated one from the Alexandria database"}, "values": {"conductivity_W_per_m_K": null}, "ground_state": {"method": "r²SCAN+U", "program": "dft", "energy_above_hull_meV_per_atom": 0, "magnetic_order": "ferromagnetic", "kind_of_order_is_decided_in_this_method": false}, "notes_on_the_results": {"notes": ["The conductivity isn't settled, since the calculation gives its phonons a mean width of 9.6% of their frequencies, which is too wide for the method, whose limit is 8%. That width may be the method's error, since the crystal has stiff bonds, with phonons up to 1199 cm⁻¹, and where such bonds swing, as in a molecular ion, this method can overstate four-phonon scattering. Without four-phonon scattering, whose calculated rates are unsure once they are so high, the mean width would be 4.3%. The fitted force constants give no imaginary phonon.", "The solution itself came to 1.03 W/(m K), as a mean over directions. That and the figures below may be far off, and count as no values. In our tests, crystals that were too anharmonic mostly came out at 0.4 to 0.9 times their measured conductivities, but CuI at 4 times. The force constants were fitted to the forces in 142 randomly displaced supercells, with Born charges found by perturbation theory with PBEsol+U, on the crystal as relaxed in that, with a U of 3.32 eV on Co.", "By direction, the solution came to 1.31 W/(m K) along a, 0.99 along b and 0.86 along c, and its principal values are 0.79, 0.96 and 1.35. The lowest lies 37° from c.", "The heat capacity is 2.55 MJ/(m³ K). In displacements as large as classical thermal motion's, the cubic forces are 20% of the harmonic ones. The strongest bonds set that figure, which says little of a loosely held atom. Over all the modes, most of which carry little heat, the phonons' widths are on average 9.6% of their frequencies, and would be 4.3% without four-phonon scattering. Four-phonon collisions make 36% of the scattering of those that carry the heat.", "Half of the heat is carried by phonons below 43 cm⁻¹, and nine tenths below 291, in a spectrum that reaches 1199 and whose widest gap runs from 791 to 1013. Half is carried by free paths of over 5.3 nm, in modes that hold 0.68% of the heat capacity. Half is carried by phonons that are faster than 2.3 km/s, and half by those that live longer than 2.4 ps. These medians follow whichever modes still carry the heat, so more scattering can raise them.", "By frequency, in steps of 100 cm⁻¹ from zero, the shares of the heat are 76, 8, 6, 1, 2, 0 and 2%, with 5% above 700. By branch, counted from the lowest at each wavevector, the first 6 carry 28, 25, 17, 3, 1 and 1%, and the other 57 together 25%.", "These are the 8 modes with the largest shares of the heat on this mesh of 225 wavevectors, each with its number of equivalent wavevectors, its frequency, speed and lifetime, and their joint share: branch 1 at q = (1/9, 0, 0), ×2, 18 cm⁻¹, 2.7 km/s, 17 ps, 4.5%; branch 1 at q = (1/9, −1/5, 0), ×2, 23 cm⁻¹, 2.4 km/s, 11 ps, 2.7%; branch 3 at q = (1/9, −1/5, 0), ×2, 47 cm⁻¹, 4.5 km/s, 3.0 ps, 2.7%; branch 3 at q = (1/9, 0, 0), ×2, 35 cm⁻¹, 4.6 km/s, 3.5 ps, 2.7%; branch 2 at q = (0, 1/5, 0), ×2, 26 cm⁻¹, 2.9 km/s, 6.7 ps, 2.4%; branch 2 at q = (1/9, 0, 0), ×2, 19 cm⁻¹, 2.7 km/s, 9.2 ps, 2.3%; branch 2 at q = (1/9, −1/5, 0), ×2, 28 cm⁻¹, 2.6 km/s, 7.6 ps, 2.3%; branch 2 at q = (0, 0, 1/5), ×2, 27 cm⁻¹, 2.7 km/s, 6.3 ps, 2.1%. The modes nearest Γ also stand for the longer waves that the mesh misses, so their shares, and those of the lowest frequencies, depend on the mesh. The four-phonon rates are sampled at random, so the lifetime and share of a mode that is scattered mostly that way can be far off.", "It would be 41% higher without four-phonon scattering, the same with one isotope of each element, and the same by relaxation times, which treat every collision as resisting the flow. Tunnelling between modes gives 50% of it, or 0.52 W/(m K), which is left out of the shares of the heat above. Our own correction for the longest sound waves, which phono3py's mesh samples poorly, gives 8% of the conductivity. In grains of 100 nm, whose walls scatter every phonon, it is 0.98 W/(m K), or 95% as much. That includes 0.52 W/(m K) of tunnelling, which was calculated again with the walls' scattering added to the modes' widths. Of the heat in those grains, tunnelling aside, half is carried below 46 cm⁻¹ and nine tenths below 365, and the lowest three branches carry 67%. With tunnelling, the conductivity within such a grain is 1.23 W/(m K) along a, 0.94 along b and 0.82 along c. Tunnelling isn't calculated again for the mean values without four-phonon scattering and with one isotope of each element, but is held at 0.52 W/(m K).", "By the fitted force constants, the lowest optical mode at Γ is 62 cm⁻¹, with 36% of its kinetic energy on O (12% on O5 and 11% on O3), 35% on Te and 25% on Y; and the lowest mode of the waves that double the cell, at q = (0, 0, 1/2), is 25 cm⁻¹, with 33% of its kinetic energy on O, 26% on Te, 21% on Y and 11% on S. Under 40 cm⁻¹ the fit can be off by tens of cm⁻¹, and can hide a weak instability. A mode can be low because its atoms are heavy, so these shares needn't show which atom is held most loosely.", "At 600 K its phonons are strongly damped. Heat then also shifts their frequencies, which is left out, and can change the value by a third or more. The widths and the four-phonon share may be too high, and the conductivity too low, since the crystal has stiff bonds, with phonons up to 1199 cm⁻¹, and where such bonds swing, as in a molecular ion, this method can overstate four-phonon scattering.", "A separate calculation of its harmonic spectrum, by frozen waves, found no imaginary mode at its own wavevectors.", "The remaining notes are on the crystal's structure and ground state.", "The magnetic order is undecided, since the lowest states are too close to rank with confidence.", "The gap depends on the order: in r²SCAN+U and on the same k-points, another state, with opposed spins and no net moment, has a gap that is 0.11 eV wider."]}, "run_times": {"this_property": ["Drawing of randomly displaced supercells: 3 s on 4 vCPUs (AMD EPYC).", "r²SCAN+U single point, 146 runs (spin-polarised): from 24 s (63 atoms, 4 k-points) to 5.1 min (105 atoms, 4 k-points) on 16 vCPUs (Intel Xeon), summing to 2.8 h.", "PBEsol+U single point, 3 runs (21 atoms, spin-polarised): from 11 s (45 k-points) to 51 s (160 k-points) on 16 vCPUs (Intel Xeon), summing to 75 s.", "PBEsol+U single point, 2 runs (21 atoms, 24 k-points, spin-polarised, light settings): 16 to 20 s each on 4 vCPUs (Intel Xeon).", "PBEsol+U search for the lowest filling of the orbitals, 2 runs (21 atoms, 12 k-points, spin-polarised, light settings): 25 s to 3.3 min each on 4 vCPUs (Intel Xeon).", "PBEsol+U relaxation (21 atoms, 45 k-points, spin-polarised, 9 steps): 52 s on 16 vCPUs (Intel Xeon).", "PBEsol+U single point with band energies, 2 runs (21 atoms, 160 k-points, spin-polarised): 24 s (bands at 67 k-points) and 63 s (bands at 152 k-points) on 16 vCPUs (Intel Xeon).", "PBEsol+U DFPT permittivity and Born charges with their ground state (21 atoms, 45 k-points, further k-points of its own for the field's response, spin-polarised): 4.2 min on 16 vCPUs (Intel Xeon).", "phono3py and FourPhonon, phonon Boltzmann transport with three-phonon scattering and randomly sampled four-phonon processes, after a fit of force constants to given forces (21 atoms, 225 three-phonon q-points): 13 min on 16 vCPUs (AMD EPYC).", "Together these used 51 vCPU-hours."]}}